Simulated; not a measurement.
{"formula": "MnCoRh6", "space_group": "P4/mmm", "property": "orbital make-up of the electronic states", "method": {"name": "r²SCAN, with Löwdin's projections of the states", "program": "our DFT code", "known_error": "In our tests on 61 crystals, our DFT code and VASP agreed within 0.05 eV on a centre and 1 point on a share nine times in ten, but another choice of orbitals often changes a share by 10 to 60% of itself, and typically moves a centre by 0.1 eV, or by 0.3 for an early metal's d and 0.7 for a metal's p."}, "notes": ["Our DFT code projects the states on free atoms' orbitals, made orthogonal by Löwdin's method, and our own script averages over energy, so counts and shares are approximate.", "A shell's centre is the mean energy of the middle 80% of its filled states, over all its element's atoms, and its marks are the means around their 10% and 90% points. Its count includes its share of the bonds, so a formally empty shell has one too.", "Energies are from the Fermi level, and states are counted down to −12 eV. A shell may have gaps between its marks, so its centre is a mean and needn't be a level. Weight in a distant band can pull a mark far out, and the centre too.", "Densities of states are of both spins, and are converged to about 5%, except beside narrow peaks and in dips. Those at the Fermi level are averaged over about 0.1 eV, so beside a steep edge they take in its tail.", "The rest of the states lies in shells that aren't named, such as most elements' outer s, or in no orbital, as between the atoms. Most metals' empty p shells aren't projected on, so their neighbours' counts and shares take in part of that weight.", "The remaining notes are on the crystal's structure and ground state.", "r²SCAN puts the magnetic metals Cr, Fe and Co too low in energy beside many of their compounds, so one that has been made can seem unstable, most of all where that element is among its competing phases.", "r²SCAN can give a metal moments that are too large, or that the real one lacks, and can choose the wrong order."], "values": {"filled_shells": {"Mn 3d": {"electrons_per_atom": 5.5, "centre_eV": -2.95, "lower_mark_eV": -5.0, "upper_mark_eV": -1.0}, "Co 3d": {"electrons_per_atom": 7.5, "centre_eV": -2.9, "lower_mark_eV": -5.0, "upper_mark_eV": -0.6}, "Rh 4d": {"electrons_per_atom": 8.2, "centre_eV": -2.94, "lower_mark_eV": -5.3, "upper_mark_eV": -0.7}}, "states_at_the_fermi_level_per_eV_per_atom": 1.07, "mean_states_per_eV_per_atom_in_ranges_from_the_fermi_level": {"−1.5 to 0 eV": 1.4, "−0.3 to 0 eV": 1.08, "0 to 0.3 eV": 1.03, "0 to 1.5 eV": 0.95}, "shares_at_the_fermi_level_percent": {"Rh 4d": 70, "Co 3d": 16, "Mn 3d": 5, "the rest": 9}, "states_at_the_fermi_level_per_eV_per_atom_of_its_element": {"Mn 3d": 0.44, "Co 3d": 1.36, "Rh 4d": 1.0}}, "structure": {"cell": {"a": 5.337, "c": 3.772}, "sites": [["Mn", "1a", 0, 0, 0], ["Co", "1c", 0.5, 0.5, 0], ["Rh", "2f", 0, 0.5, 0], ["Rh", "4k", 0.253, 0.253, 0.5]], "relaxed_in": "r²SCAN", "starting_structure": "a calculated one from the Alexandria database"}, "ground_state": {"method": "r²SCAN", "program": "our DFT code", "energy_above_hull_meV_per_atom": 29, "magnetic_order": "antiferromagnetic"}, "notes_on_the_results": {"notes": ["Within 1.5 eV of the Fermi level the density of states, per eV and atom and averaged over about 0.1 eV, is highest (1.65) at −1.25 eV. Within 1.5 eV of the Fermi level it is lowest (0.51) at the upper end of that range."]}, "run_times": {"this_property": ["Our DFT code, r²SCAN single point with density of states (16 atoms, 245 k-points, 1,296-point k-mesh for the density of states, spin-polarised): 45 s on 16 vCPUs (AMD EPYC)."]}}